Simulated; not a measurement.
{"formula": "SrCaZnSbAs", "space_group": "Cmc2_1", "property": "Bader charges", "method": {"name": "r²SCAN+rVV10, with Bader's analysis of the density", "program": "our DFT code", "known_error": "In our tests on over 100 crystals, our DFT code's and VASP's mean charges of an element differed by 0.01 e in the median, and by about 0.3 e at most, in perchlorates, where our DFT code's match a calculation with all the electrons."}, "notes": ["A Bader charge is not an oxidation state: in a salt it's usually smaller, and in an alloy it also counts how the atoms share the space.", "Our own script averages the atoms' charges, and gives any maximum of the density on a bond between two like atoms of a non-metal or metalloid to those atoms.", "The values leave out spin–orbit coupling.", "The remaining notes are on the crystal's structure and ground state.", "Without spin–orbit coupling, a narrow gap in r²SCAN+rVV10 of a compound of Sb, Te, Hg or Tl can be too wide as well as too narrow."], "values": {"mean_charges_e": {"Sr": 1.42, "Ca": 1.39, "Zn": 0.27, "Sb": -1.53, "As": -1.56}, "mean_basin_volumes_Å3": {"Sr": 21.5, "Ca": 14.3, "Zn": 17.8, "Sb": 43.5, "As": 39.4}}, "structure": {"cell": {"a": 4.392, "b": 16.537, "c": 7.512}, "sites": [["Sr", "4a", 0, 0.2175, 0], ["Ca", "4a", 0, 0.0285, 0.3551], ["Zn", "4a", 0, 0.4101, 0.1962], ["Sb", "4a", 0, 0.4305, 0.5681], ["As", "4a", 0, 0.1596, 0.609]], "relaxed_in": "r²SCAN+rVV10", "starting_structure": "a calculated one from the Open Quantum Materials Database"}, "ground_state": {"method": "r²SCAN+rVV10", "program": "our DFT code", "energy_above_hull_meV_per_atom": 21, "magnetic_order": "none"}, "run_times": {"this_property": ["Our DFT code, r²SCAN+rVV10 single point with Bader charges (10 atoms, 160 k-points): 41 s on 4 vCPUs (AMD EPYC)."]}}